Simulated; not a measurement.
{"film": "amorphous In–Ga–Zn oxide (In:Ga:Zn = 2:3:1)", "defect": "an oxygen vacancy", "method": "Plane-wave PAW DFT in VASP 6.6.1, with the potentials In_d, Ga_d_GW, Zn, O and H, at 450 eV, in a periodic amorphous cell of about 72 metal atoms, made self-consistent at the one k-point (¼, ¼, ¼). Each run begins with a rough one in PBEsol, which in a charged cell gives a BRMIX warning, as it starts from neutral atoms. Every run is a single point at a structure that r²SCAN relaxed in our DFT code, in a cell that a learned potential had quenched. A defect's structure is a minimum from a search about one site. It needn't be the lowest there, nor its charge the stable one. The cell has one defect for about 100 O, and a uniform background cancels any charge. Its O are matched to the perfect film's by the least movement, which also names any vacant site, and a distance from the defect is from the nearest of that site and its H. The O K edge is the absorption of X-rays by one O's 1s electron, in the dipole approximation, as the mean of three polarisations. The cell is made self-consistent, without spin, with a whole 1s electron or half of one taken from that O and from the cell, in the meta-GGA r²SCAN or LAK. With that density held, the empty levels are found at four special k-points. A line's energy is its level, plus the cost in total energy of the whole hole in the same functional, plus one constant for each method, which puts crystalline ZnO's highest peak at 537.6 eV, the median of seven published spectra, which span 1.1 eV. Lines are Gaussians, 1 eV wide at half height, and there are no vibrations or excitations of a second electron. Everything is for 528 to 548 eV. The edge is where the cross-section first reaches 0.25 Mb, the mean energy is weighted by it, and a peak is a maximum that stands out by 3% of the highest. An initial-state shift is the depth of r²SCAN's 1s level with no hole, less the mean in the perfect cell. For that, the levels of the half of the atoms that lie furthest from the defect are aligned with the perfect cell's. The O is the hydroxyl's, or at a vacancy the one within 4 Å whose level the vacancy changes most, up or down. It's compared with the O at the same site of the perfect film. A film's spectrum would be the mean over all its O. The initial-state shifts aren't corrected for the charged defect's periodic images or background. In, Ga and Zn count as bonded to O within 2.65, 2.35 and 2.5 Å, and to H within 2.45, 2.2 and 2.25, and H to O within 1.3.", "film's_making": "The film is modelled by 8 cubic, periodic and stoichiometric cells of 174 atoms, with no surface and no hydrogen of their own. A learned potential cooled each from a melt, at 10 K/ps from 1,900 to 700 K, at no pressure. r²SCAN relaxed the cells to zero pressure, though a cube keeps a shear stress of about 1 GPa, and aged them: it put a vacancy (neutral, and +2) or a proton at each O, or a hydride beside each metal atom, relaxed, undid that and relaxed again, and kept any form that was over 0.04 eV lower with no O–O or metal–metal bond. A wider search can still find lower ones. A sputtered or ALD film isn't made so, and its structure may differ.", "known_errors": "At three sites in r²SCAN with a whole hole, a 3×3×3 mesh in place of the four k-points changed the cross-section by 1% on average, and moved the edge and peaks by at most 0.1 eV, though a faint peak can come or go. No larger cell was tried, and no second code has repeated a spectrum.", "lab_check": "Six measured peaks of crystalline β-Ga₂O₃, In₂O₃ and Mg(OH)₂ were compared with our nearest ones. On the scale that we had fixed beforehand, from the highest peaks of ZnO and MgO, r²SCAN's with a whole hole were 1.0 eV off on average, or 30% of the peaks' spacing, which misses our bar of 15%. That matched different peaks of MgO, so after seeing the spectra we set the scale here on ZnO alone. On it the miss is 0.5 eV (15%) with a whole hole in either functional, which is no fresh test. Half a hole does as well on the oxides, but gives no separate first peak in the hydroxide. The heights weren't checked, and we found no measured spectrum of a film like these or of a defect.", "series": "O K edges: oxygen vacancies in amorphous In–Ga–Zn oxide (In:Ga:Zn = 2:3:1)", "cell": {"name": "cell 3, site 101", "atoms_with_no_defect": "In24 Ga36 Zn12 O102", "side_Å": 12.95, "film's_density_g/cm³": 5.81}, "charge": "+2", "metals_about_the_vacant_site_in_the_perfect_film": "Ga2Zn", "atoms_within_4_Å_of_the_defect_or_described_below,_by_their_numbers_in_this_cell,_xyz_in_Å": "the vacant site: 0.00 0.00 0.00; O 107: -1.55 0.19 0.72; Ga 32: -0.09 0.08 1.98; Zn 66: -1.46 -1.15 -1.05; O 80: 0.76 -1.51 1.63; Zn 68: -1.54 2.19 -0.31; O 78: -0.72 -0.25 -2.60; O 142: 0.21 2.76 -0.78; O 119: -0.29 -2.77 -0.81; O 90: 0.97 1.41 2.53; Ga 25: -0.17 -3.01 1.01; O 81: 2.26 1.18 -1.95; Ga 52: 2.75 -0.53 -1.61; O 163: 3.14 -1.30 0.00; O 140: -2.71 1.47 -1.68; Ga 56: -2.73 -0.04 2.22; Ga 28: 2.63 -1.60 1.74; O 104: -1.26 -0.22 3.41; O 159: 1.83 -1.69 -2.71; O 73: -2.02 -2.89 1.08; Ga 40: -1.88 1.04 -3.30; Ga 45: 0.44 -1.05 -3.78", "about_this_form": ["A wider search in r²SCAN has since found a lower form at this site and charge.", "The film doesn't go back once this defect is undone, so its changes include a lasting rearrangement."], "O": "atom 107", "is": "the most changed O within 4 Å", "neighbours_(and_how_many_O_each_metal_has)": "Ga at 1.92 Å (4 O), Ga at 1.93 Å (4 O), Zn at 2.22 Å (4 O), Zn at 2.25 Å (4 O)", "from_the_defect_Å": 1.72, "in_the_perfect_film": "Ga at 1.84 Å (4 O), Ga at 2.05 Å (5 O), Zn at 2.14 Å (5 O), Zn at 2.34 Å (4 O)", "moved_from_there_Å": 1.42, "initial-state_shift_in_r²SCAN_eV": 1.32, "of_which_the_change_from_the_perfect_film_eV": 1.05, "absorption_in_the_perfect_film": {"cross-section_in_Mb_at_every_0.5_eV_from_528_eV": {"r²SCAN, whole hole": "0.00 0.00 0.00 0.00 0.00 0.00 0.03 0.09 0.21 0.36 0.57 0.86 1.27 1.49 1.36 1.15 0.84 0.65 0.64 0.61 0.52 0.47 0.49 0.52 0.47 0.46 0.49 0.49 0.45 0.40 0.40 0.43 0.43 0.40 0.35 0.33 0.33 0.33 0.33 0.35 0.34", "r²SCAN, half a hole": "0.00 0.00 0.00 0.00 0.00 0.01 0.05 0.11 0.20 0.32 0.47 0.70 1.04 1.34 1.55 1.47 1.10 0.94 0.93 0.84 0.70 0.64 0.67 0.61 0.56 0.60 0.63 0.62 0.57 0.52 0.52 0.55 0.51 0.44 0.40 0.39 0.39 0.38 0.39 0.38 0.37", "LAK, whole hole": "0.00 0.00 0.00 0.00 0.00 0.01 0.04 0.11 0.23 0.39 0.60 0.91 1.31 1.42 1.26 1.08 0.81 0.63 0.61 0.58 0.51 0.46 0.47 0.49 0.44 0.43 0.46 0.47 0.44 0.40 0.40 0.42 0.43 0.39 0.35 0.33 0.33 0.32 0.32 0.34 0.33"}, "peaks_in_eV_(and_Mb)": {"r²SCAN, whole hole": "534.5 (1.49), 539.4 (0.52), 541.3 (0.50)", "r²SCAN, half a hole": "535.1 (1.57), 541.2 (0.64)", "LAK, whole hole": "534.3 (1.43), 541.3 (0.47)"}, "edge_eV": {"r²SCAN, whole hole": 532.15, "r²SCAN, half a hole": 532.23, "LAK, whole hole": 532.07}, "mean_energy_eV": {"r²SCAN, whole hole": 538.36, "r²SCAN, half a hole": 538.66, "LAK, whole hole": 538.32}}, "absorption_with_the_defect": {"cross-section_in_Mb_at_every_0.5_eV_from_528_eV": {"r²SCAN, whole hole": "0.00 0.00 0.00 0.00 0.00 0.00 0.00 0.03 0.10 0.23 0.65 1.30 1.52 1.37 1.22 1.03 0.93 0.98 0.93 0.71 0.59 0.55 0.50 0.44 0.40 0.36 0.31 0.30 0.31 0.31 0.30 0.29 0.26 0.26 0.30 0.32 0.35 0.43 0.47 0.47 0.46", "r²SCAN, half a hole": "0.00 0.00 0.00 0.00 0.00 0.00 0.01 0.03 0.11 0.25 0.52 0.87 1.17 1.44 1.51 1.33 1.24 1.31 1.16 0.95 0.87 0.84 0.75 0.64 0.56 0.47 0.41 0.40 0.39 0.39 0.36 0.31 0.30 0.33 0.34 0.36 0.43 0.49 0.50 0.50 0.49", "LAK, whole hole": "0.00 0.00 0.00 0.00 0.00 0.00 0.01 0.05 0.10 0.29 0.84 1.40 1.42 1.24 1.11 0.95 0.90 0.98 0.93 0.68 0.55 0.52 0.49 0.43 0.38 0.33 0.29 0.28 0.30 0.30 0.30 0.29 0.27 0.27 0.29 0.31 0.36 0.43 0.46 0.45 0.44"}, "peaks_in_eV_(and_Mb)": {"r²SCAN, whole hole": "533.9 (1.53), 536.6 (0.99)", "r²SCAN, half a hole": "534.8 (1.52), 536.5 (1.31)", "LAK, whole hole": "533.7 (1.48), 536.6 (1.00)"}, "edge_eV": {"r²SCAN, whole hole": 532.54, "r²SCAN, half a hole": 532.5, "LAK, whole hole": 532.43}, "mean_energy_eV": {"r²SCAN, whole hole": 538.17, "r²SCAN, half a hole": 538.46, "LAK, whole hole": 538.12}}, "change_from_the_perfect_film_eV": {"edge": {"r²SCAN, whole hole": 0.39, "r²SCAN, half a hole": 0.27, "LAK, whole hole": 0.37}, "mean energy": {"r²SCAN, whole hole": -0.19, "r²SCAN, half a hole": -0.2, "LAK, whole hole": -0.2}}, "run_times": ["r²SCAN ground state, with core levels and field gradients, in VASP, 2 runs (173 to 174 atoms): 446 to 784 s each on 16 vCPUs (AMD EPYC).", "r²SCAN single point with a core hole, and its absorption at that density, in VASP, 2 runs (173 to 174 atoms): 2,042 to 3,313 s each on 16 vCPUs (AMD EPYC).", "r²SCAN single point with half a core hole, and its absorption at that density, in VASP, 2 runs (173 to 174 atoms): 2,237 to 2,980 s each on 16 vCPUs (AMD EPYC, Intel Xeon).", "LAK single point with a core hole, and its absorption at that density, in VASP, 2 runs (173 to 174 atoms): 1,643 to 1,999 s each on 16 vCPUs (AMD EPYC, Intel Xeon).", "LAK ground state, with core levels and field gradients, in VASP, 2 runs (173 to 174 atoms): 626 to 747 s each on 16 vCPUs (AMD EPYC, Intel Xeon)."]}